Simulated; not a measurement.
{"formula": "PdPt4Cu", "space_group": "P4/mmm", "property": "magnetic moments under pressure", "method": {"name": "r²SCAN, from cells of slightly less and more volume with the shape and atoms relaxed, at 0 K", "program": "dft", "known_error": "In our tests of r²SCAN on three strongly magnetic metals, the net moment's fall with pressure was within 12% of the measured one in two of them, but three times too small in YFe₂, and in 29 crystals whose d ln m/d ln V was 1 or more, another meta-GGA found no magnetic order in half, and typically differed by a factor of two in the rest."}, "notes": ["The values leave out spin–orbit coupling."], "caution": "The crystal's structure or ground state is in some doubt; see the notes after the results.", "structure": {"cell": {"a": 2.756, "c": 11.544}, "sites": [["Pd", "1a", 0, 0, 0], ["Pt", "2g", 0, 0, 0.3456], ["Pt", "2h", 0.5, 0.5, 0.1712], ["Cu", "1d", 0.5, 0.5, 0.5]], "relaxed_in": "r²SCAN", "starting_structure": "a calculated one from the Alexandria database"}, "values": {"log_moment_slope_with_log_volume": 6.61, "hydrostatic_bulk_modulus_GPa": 233}, "ground_state": {"method": "r²SCAN", "program": "dft", "energy_above_hull_meV_per_atom": 47, "magnetic_order": "ferromagnetic", "kind_of_order_is_decided_in_this_method": false}, "notes_on_the_results": {"notes": ["With 2% less and more volume (steps of 0.02 in ln V), and the shape and atoms relaxed, in the same magnetic order, the pressure changes by +4.90 and −4.40 GPa, which is a bulk modulus of 233 GPa. Each 1% of volume changes a by 0.27% and c by 0.47%.", "The integral of the spin density's size, which is 0.23 μB per atom, changes by −15.33% when squeezed and by +11.10% when stretched, so d ln m/d ln V is 6.61. The net moment changes by −0.190 and +0.137 μB per formula unit.", "The remaining notes are on the crystal's structure and ground state.", "The magnetic order is undecided, since the lowest states are too close to rank with confidence. DFT often gives a metal weak moments that the real one lacks, so this one's may not be real.", "Spin–orbit coupling takes the ground state's largest spin moment from 0.34 to 0.09 μB."]}, "run_times": {"this_property": ["r²SCAN relaxation in a fixed cell, 7 runs (6 atoms, 972 k-points, spin-polarised): from 11 s (2 steps) to 14 s (3 steps) on 16 vCPUs (AMD EPYC), summing to 87 s."]}}